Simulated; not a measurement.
{"formula": "SnSe", "space_group": "Cmcm", "property": "point defect", "of": {"defect": "In on Sn's site"}, "method": {"name": "DD-RSH-CAM supercell at one k-point, with the atoms held where r²SCAN+rVV10 left them after a search in PBEsol, and corrected for its size", "program": "VASP 6.6.1, with our DFT code for the band gap and the permittivities, and pydefect 0.10.1 for the correction", "known_error": "Seventeen donors' levels were 0.19 eV from measured ones on average, but the six deeper than 0.1 eV were 0.4 off and the worst 1.7."}, "notes": ["Charges from +1 to −1 were calculated, in a supercell of 48 atoms whose images lie 11.8 Å apart. There, at one mean-value k-point, away from Γ, VASP relaxed nine defect structures with PBEsol, and then, with r²SCAN+rVV10, the best at each charge that the defect held. A relaxation stops, often at its first step in the second functional, once it is predicted to gain under 4 meV more in the first or 8 meV in the second, and that gain is counted. One that runs out of steps may have up to 50 meV left. The size correction (after Kumagai and Oba) uses a static permittivity taken as 21 to over 200 by axis. In our DFT code's perturbation theory with r²SCAN a polar vibration is imaginary, at 68i cm⁻¹, so the crystal has no static permittivity of its own, and that vibration is taken as real and very soft.", "Only the nearest neighbours are listed, so longer bonds may be left out.", "The remaining notes are on the crystal's structure and ground state.", "A real form can lie above another if it is made at high pressure or temperature. DFT can also misrank two forms, as r²SCAN puts rutile above anatase, and hcp Co above bcc."], "caution": "Some of these results are doubtful; see the notes after them.", "values": {"host_band_gap_eV": 0.33}, "structure": {"cell": {"a": 4.249, "b": 11.787, "c": 4.224}, "sites": [["Sn", "4c", 0, 0.1252, 0.25], ["Se", "4c", 0, 0.3547, 0.25]], "relaxed_in": "r²SCAN+rVV10", "starting_structure": "a measured one from the Crystallography Open Database"}, "ground_state": {"method": "r²SCAN+rVV10", "program": "our DFT code", "energy_above_hull_meV_per_atom": 20, "magnetic_order": "none"}, "notes_on_the_results": {"notes": ["By its imaginary polar vibration the perfect crystal would distort at 0 K, and these numbers are for the undistorted form.", "VASP then ran DD-RSH-CAM on three of the defect's structures and on the perfect cell, with the atoms held. Those are the states that were stable in r²SCAN or might become so, and the hybrid hasn't tested any other charge. The valence-band top is the perfect cell's highest level, moved by r²SCAN's step from its k-point to the true top, and the gap of 0.3 eV is DD-RSH-CAM's by our DFT code. These values leave out spin–orbit coupling, which narrows the ground state's gap by 0.03 eV. DD-RSH-CAM's share of exact exchange falls from 100% at short range to 5% at long range, which is the inverse of the crystal's electronic permittivity, and is half way between at 0.4 Å.", "A carrier is widely spread in the hybrid. In so small a cell its exchange with itself and the size correction then make its level too deep, so that isn't settled. In our tests such acceptors came out 0.15 to 0.35 eV deeper than measured.", "As the Fermi level rises through the gap, the defect's charge goes from 0 to −1. (0/−1) isn't settled, and came out 0.04 eV above the valence-band top and 0.29 eV below the conduction-band bottom. No positive state was found to be stable in the gap (though the crossing (+1/0) lies only 0.09 eV inside the valence band).", "Counting from the valence-band top, the study from r²SCAN+rVV10's energies, in HSE06's gap of 0.5 eV, has (0/−1) shallow, under 0.01 eV from the valence-band top by a hydrogen-like model.", "At a charge of −1, it has 6 Se at 2.92 to 3.45 Å and 2 Sn at 3.32 Å, where Sn had 5 Se at 2.70 to 3.01 Å. At a charge of 0, with one unpaired electron and 39% of the atoms' spin on one In and one Se, it has 5 Se at 2.80 to 3.37 Å and 2 Sn at 3.38 Å, where Sn had 5 Se at 2.70 to 3.01 Å.", "At a charge of 0 a carrier has a wide orbital, which in so small a cell gains up to 0.09 eV too much by exchange with itself, so it may be bound that much less.", "The remaining notes are on the crystal's structure and ground state.", "The crystal lies 20 meV per atom above another structure of this formula, one from the Materials Project in space group Pnma.", "In r²SCAN+rVV10, a gap as narrow as this crystal's is often half the real one, or less."]}, "run_times": {"this_property": ["Our DFT code, r²SCAN DFPT permittivity and Born charges with their ground state (4 atoms, 420 k-points, 990-point k-mesh for the density and further k-points of its own for the field's response): 55 s on 16 vCPUs (AMD EPYC).", "Our DFT code, RPA@r²SCAN dielectric matrix at one q-point with its ground state (4 atoms, 6 k-points, 949 empty bands, 150 eV screening cutoff): 12 s on 16 vCPUs (Intel Xeon).", "Our DFT code, DD-RSH-CAM single point (4 atoms, 189 k-points): 60 s on 16 vCPUs (Intel Xeon).", "Our DFT code, DD-RSH-CAM's screened stand-in single point with band energies, 3 runs (4 atoms, 189 k-points): from 48 s (bands at 8 k-points) to 70 s (bands at 9 k-points) on 16 vCPUs (AMD EPYC), summing to 3.1 min.", "Our DFT code, r²SCAN single point, 2 runs (4 atoms): 4 s (120 k-points) and 7 s (420 k-points) on 4 vCPUs (AMD EPYC).", "Our DFT code, r²SCAN single point with band energies, 4 runs (4 atoms): from 5 s (192 k-points, bands at 4 k-points) to 7 s (216 k-points, bands at 24 k-points) on 4 vCPUs, summing to 26 s.", "Our DFT code, HSE06 single point with band energies (4 atoms, 189 k-points, bands at 10 k-points): 85 s on 16 vCPUs (Intel Xeon).", "Our DFT code, r²SCAN DFPT Γ-point phonons, permittivity and Born charges with their ground state (4 atoms, 420 k-points, 990-point k-mesh for the density and further k-points of its own for the field's response): 53 s on 16 vCPUs (AMD EPYC).", "pydefect, finite-size charge corrections, 11 runs: 2 to 4 s each on 4 vCPUs (AMD EPYC), summing to 33 s.", "Its runs, timed or not, include those on the perfect crystal, and the semilocal search for the defect's structures."]}}